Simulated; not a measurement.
{"formula": "Ti3TcZn2", "space_group": "P4/mmm", "property": "plasma frequency and Fermi velocity", "method": {"name": "r²SCAN", "program": "The DFT code and BoltzTraP2 26.3.1", "known_error": "In our tests on 28 metals, its plasma frequencies missed the measured ones by 13% in the median and were mostly too high, most of all in the magnets Fe and FeSn, at 1.7 and 2.6 times the measured."}, "notes": ["BoltzTraP2 interpolated the bands from 484 irreducible k-points. The sums over the Fermi surface are at 300 K, without spin–orbit coupling, averaged over magnetic domains. The plasma frequency is Drude's, unscreened. All electrons are taken to have one mean free path λ, which isn't calculated. Correlations that make electrons heavier are left out.", "These are the figures of the magnetic order that is given, and can change much with that order."], "caution": "The crystal's structure or ground state is in some doubt; see the notes after the results.", "values": {"plasma_frequency_eV": 2.82, "rms_fermi_velocity_1e5_m_per_s": 2.91, "resistivity_times_mean_free_path_1e-16_ohm_m2": 19.1, "lowest_plasma_frequency_eV": 2.11, "highest_plasma_frequency_eV": 3.12, "resistivity_times_mean_free_path_along_best_axis_1e-16_ohm_m2": 15.7, "resistivity_times_mean_free_path_along_worst_axis_1e-16_ohm_m2": 33.4}, "structure": {"cell": {"a": 3.149, "c": 9.2}, "sites": [["Ti", "1a", 0, 0, 0], ["Ti", "2g", 0, 0, 0.3425], ["Tc", "1d", 0.5, 0.5, 0.5], ["Zn", "2h", 0.5, 0.5, 0.1715]], "relaxed_in": "r²SCAN", "starting_structure": "a calculated one from the Open Quantum Materials Database"}, "ground_state": {"method": "r²SCAN", "program": "dft", "energy_above_hull_meV_per_atom": 5, "magnetic_order": "antiferromagnetic", "kind_of_order_is_decided_in_this_method": false}, "notes_on_the_results": {"notes": ["The plasma frequency is 3.12 eV in the ab plane and 2.11 along c, with a root mean square of 2.82. On their own k-mesh, these sums have 0.55 states per eV and atom at the Fermi level.", "The resistivity times λ is 15.7 × 10⁻¹⁶ Ω m² in the ab plane and 33.4 along c, with a harmonic mean of 19.1.", "The remaining notes are on the crystal's structure and ground state.", "The magnetic order is undecided, since the lowest states are too close to rank with confidence. DFT often gives a metal weak moments that the real one lacks, so this one's may not be real.", "In its magnetic order, a distortion strains the crystal by up to 0.3%, which is averaged out in the structure that is given."]}, "run_times": {"this_property": ["r²SCAN single point with band energies, 5 runs (12 atoms, 512 k-points, spin-polarised): from 17 s (bands at 90 k-points) to 32 s (bands at 320 k-points) on 16 vCPUs (AMD EPYC), summing to 2.0 min.", "BoltzTraP2, band interpolation and Boltzmann transport, 3 runs (12 atoms, 16 bands): from 5 s (210 irreducible k-points) to 8 s (484 irreducible k-points) on 4 vCPUs (AMD EPYC), summing to 19 s.", "Together these used 34 vCPU-minutes."]}}